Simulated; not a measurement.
{"formula": "NaSrHoBr6", "space_group": "P-31c", "property": "electric field gradients and quadrupole couplings", "method": {"name": "r²SCAN+rVV10", "program": "our DFT code", "known_error": "In our tests on 74 crystals, 83 quadrupole couplings of various elements lay typically 10% from the measured ones, and within 25% four times in five, though small ones can be far off."}, "notes": ["The gradients are for atoms at rest. Vzz is the tensor's principal value of largest size. A coupling is the size of eQVzz/h, for the isotope's tabulated quadrupole moment Q (Stone, IAEA, INDC(NDS)-0833, 2021).", "Any hyperfine field from the 4f moments of Ho is left out.", "The remaining notes are on the crystal's structure and ground state.", "Ho is calculated as trivalent, with its 4f electrons held in the core, so their moment and levels are left out. Its PAW file is pslibrary's, regenerated with an added f projector that was set by agreement with VASP.", "The gap in r²SCAN+rVV10 is usually too narrow, but the 4f levels that are left out, above all Pr's and Tb's, can really lie inside a wide gap, and make the real one narrower still."], "structure": {"cell": {"a": 7.382, "c": 12.635}, "sites": [["Na", "2b", 0, 0, 0], ["Sr", "2c", "1/3", "2/3", 0.25], ["Ho", "2d", "2/3", "1/3", 0.25], ["Br", "12i", 0.0266, 0.3572, 0.6238]], "relaxed_in": "r²SCAN+rVV10", "starting_structure": "a calculated one from the Alexandria database"}, "values": {"sites": {"Na": {"Vzz_1e21_V_per_m2": 0.094, "asymmetry": 0.0, "isotope": "23Na", "quadrupole_coupling_size_MHz": 0.236, "highest_NQR_line_MHz": 0.118}, "Sr": {"Vzz_1e21_V_per_m2": 1.99, "asymmetry": 0.0, "isotope": "87Sr", "quadrupole_coupling_size_MHz": 14.7, "highest_NQR_line_MHz": 2.45}, "Ho": {"Vzz_1e21_V_per_m2": null}, "Br": {"Vzz_1e21_V_per_m2": -9.99, "asymmetry": 0.75, "Vzz_axis": "at 85° to its shortest bond (to Ho)", "isotope": "79Br", "quadrupole_coupling_size_MHz": 74.6, "highest_NQR_line_MHz": 40.7}}}, "ground_state": {"method": "r²SCAN+rVV10", "program": "our DFT code", "energy_above_hull_meV_per_atom": 23, "magnetic_order_without_4f_moments": "none"}, "notes_on_the_results": {"notes": ["In 10²¹ V/m², Vzz comes out as +0.43 (asymmetry 0.00) at Ho. That isn't given as a value, since the 4f electrons are frozen as a round shell, which leaves out their own gradient.", "By Löwdin's projections, Br's p orbital along the axis of Vzz holds 1.88 electrons, and the two across it 1.80 each on average. These counts move charge from anions to cations, so they compare only between sites with like neighbours, and to about 0.03 electron. In our tests an imbalance of under 0.2 electron followed the gradient poorly."]}, "run_times": {"this_property": ["Our DFT code, r²SCAN+rVV10 single point with electric field gradients (18 atoms, 75 k-points): 8 s on 16 vCPUs (Intel Xeon).", "Our DFT code, r²SCAN+rVV10 single point (18 atoms, 75 k-points): 17 s on 16 vCPUs (Intel Xeon).", "Together these used 6.7 vCPU-minutes."]}}